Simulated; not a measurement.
{"formula": "CaHPO4", "space_group": "P1", "property": "band gap under pressure", "method": {"name": "r²SCAN, from cells of slightly less and more volume with the shape and atoms relaxed, at 0 K", "program": "dft", "known_error": "In our tests of r²SCAN on nine mostly stiff crystals without moments, the gap's dE/d ln V was on average 1.0 eV from the measured one and its dE/dP 7 meV per GPa, though a soft crystal's error per GPa can be many times that."}, "notes": ["The remaining notes are on the crystal's structure and ground state.", "The gap in r²SCAN is typically 20 to 30% too narrow, by our tests."], "caution": "The crystal's structure or ground state is in some doubt; see the notes after the results.", "structure": {"cell": {"a": 6.63, "b": 6.913, "c": 7.003, "alpha": 75.92, "beta": 83.64, "gamma": 88.43}, "sites": [["Ca", "1a", 0, 0, 0], ["Ca", "1a", 0.1229, 0.4108, 0.5453], ["Ca", "1a", 0.395, 0.8995, 0.6055], ["Ca", "1a", 0.7236, 0.5485, 0.939], ["H", "1a", 0.3056, 0.2559, 0.218], ["H", "1a", 0.5622, 0.7005, 0.2961], ["H", "1a", 0.6759, 0.2366, 0.8138], ["H", "1a", 0.8261, 0.1736, 0.3173], ["P", "1a", 0.1833, 0.5012, 0.986], ["P", "1a", 0.5034, 0.9983, 0.0608], ["P", "1a", 0.6124, 0.4059, 0.4768], ["P", "1a", 0.9389, 0.9171, 0.5476], ["O", "1a", 0.0389, 0.6697, 0.0111], ["O", "1a", 0.0494, 0.0586, 0.6408], ["O", "1a", 0.0682, 0.3559, 0.9012], ["O", "1a", 0.0823, 0.7486, 0.5205], ["O", "1a", 0.2293, 0.3877, 0.2053], ["O", "1a", 0.3497, 0.9857, 0.9214], ["O", "1a", 0.3826, 0.5702, 0.8622], ["O", "1a", 0.4075, 0.0442, 0.252], ["O", "1a", 0.444, 0.2551, 0.5583], ["O", "1a", 0.5018, 0.6173, 0.4319], ["O", "1a", 0.6444, 0.816, 0.1], ["O", "1a", 0.6621, 0.177, 0.9615], ["O", "1a", 0.7299, 0.3813, 0.2838], ["O", "1a", 0.7374, 0.8486, 0.6676], ["O", "1a", 0.7601, 0.4045, 0.6313], ["O", "1a", 0.8982, 0.0382, 0.3293]], "relaxed_in": "r²SCAN", "starting_structure": "a calculated one from the Materials Project"}, "values": {"gap_slope_with_pressure_meV_per_GPa": 69.5, "gap_slope_with_log_volume_eV": -5.52, "least_direct_gap_slope_with_log_volume_eV": -5.52, "hydrostatic_bulk_modulus_GPa": 79.5}, "ground_state": {"method": "r²SCAN", "program": "dft", "energy_above_hull_meV_per_atom": 0, "band_gap_eV": 6.22, "magnetic_order": "none"}, "notes_on_the_results": {"notes": ["With 2% less and more volume (steps of 0.02 in ln V), and the shape and atoms relaxed, the pressure changes by +1.67 and −1.51 GPa, which is a bulk modulus of 79.5 GPa. Each 1% of volume changes a by 0.34%, b by 0.29% and c by 0.38%, and the angles too.", "The r²SCAN gap changes by +110 meV when squeezed and by −111 meV when stretched, so dE/d ln V is −5.52 eV and dE/dP is 69.5 meV per GPa.", "The gap stays direct, so the least direct gap has nearly the same slope.", "The remaining notes are on the crystal's structure and ground state.", "Learned potentials relaxed some other structures of this formula and put them higher, and DFT didn't calculate them, so one may still be lower."]}, "run_times": {"this_property": ["r²SCAN relaxation in a fixed cell, 9 runs (28 atoms, 140 k-points): from 59 s (4 steps) to 96 s (7 steps) on 16 vCPUs (AMD EPYC), summing to 12 min.", "r²SCAN single point with band energies, 3 runs (28 atoms, 36 k-points, bands at 82 k-points): 23 to 27 s each on 16 vCPUs (AMD EPYC), summing to 75 s.", "Together these used 3.5 vCPU-hours."]}}